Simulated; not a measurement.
{"formula": "Ag2NiI4", "space_group": "Fmm2", "property": "refractive index and optical absorption", "method": {"name": "r²SCAN+U+rVV10 by independent particles, moved to HSE06's gap, without excitons, local fields, phonons or spin–orbit coupling", "program": "dft", "known_error": "We have no test on magnets, and in our tests on 54 other crystals with direct gaps over 1.2 eV, it missed the refractive index measured below the gap by 3% on average."}, "notes": ["In a magnet one shift for all transitions is crude, and those within an ion's own shell, which colour many such crystals, are missing. If p, d or f levels of I form a band edge, spin–orbit coupling mixes them, which can brighten a weak or forbidden transition, though not one that parity forbids, and can shrink the spread between polarisations.", "Spin–orbit coupling, which is left out, narrows the band gap by an estimated 0.15 eV, and may move the onsets by as much.", "The onsets share the error of HSE06's gap. In our tests on 44 magnetic insulators of 3d metals, HSE06 missed the measured gap, mostly an edge of absorption, by 0.7 eV on average, and was usually too wide.", "The remaining notes are on the crystal's structure and ground state.", "In our tests on five chlorides and bromides, the gap in r²SCAN with a U was up to 1.5 eV too narrow.", "With spin–orbit coupling a gap in r²SCAN+U+rVV10 is usually too narrow, so it needn't be nearer the real one than the gap without.", "r²SCAN+U+rVV10 can choose the wrong magnetic order, or give one to a crystal that really has none.", "With a U, an order of the d orbitals can distort a crystal far more than it really does."], "caution": "Some of these results are doubtful; see the notes after them.", "values": {"refractive_index_at_long_wavelengths": 2.2, "electronic_permittivity": 4.83, "refractive_index_at_589_nm": 2.54, "refractive_index_at_589_nm_by_polarisation": {"along a": 2.41, "along b": 2.72, "along c": 2.48}, "birefringence_at_long_wavelengths": 0.107, "birefringence_at_589_nm": 0.315, "abbe_number": null, "onset_of_direct_absorption_at_1_per_μm_eV": 2.13, "onset_above_band_gap_eV": 0.19, "onset_of_direct_absorption_at_10_per_μm_eV": 2.32, "direct_absorption_at_589_nm_per_μm": 0.83, "efficiency_of_an_ideal_solar_cell_0.5_μm_thick_by_direct_absorption_percent": 18.4}, "structure": {"cell": {"a": 9.046, "b": 9.399, "c": 11.343}, "sites": [["Ag", "8b", 0.25, 0.25, 0], ["Ni", "4a", 0, 0, 0.2351], ["I", "8c", 0, 0.2458, 0.6495], ["I", "8d", 0.2383, 0, 0.3646]], "relaxed_in": "r²SCAN+U+rVV10 (U = 2.4 eV on Ni)", "starting_structure": "a calculated one from the Alexandria database"}, "ground_state": {"method": "r²SCAN+U+rVV10", "program": "dft", "energy_above_hull_meV_per_atom": 70, "magnetic_order": "antiferromagnetic"}, "notes_on_the_results": {"notes": ["Every transition is moved up by 0.80 eV, which makes the least direct gap 2.04 eV, as in HSE06. The band gap in HSE06 is 1.93 eV, and without phonons nothing is absorbed between the two.", "The transition across r²SCAN+U+rVV10's least direct gap is weak: its Kane energy 2|p|²/m is 0.03 eV, as a mean over polarisations (0.00 along a, 0.10 along b and 0.00 along c). That is summed over the 2 transitions within about 0.03 eV of the lowest. The first transition at that point whose mean Kane energy is 1 eV or more lies 1.52 eV higher.", "Some polarisation reaches 1 per μm at 2.06 eV, and at 2.21 eV all of them do, a spread of 0.15 eV. By axis, it is first reached at 2.21 eV along a, 2.06 eV along b and 2.20 eV along c.", "Up to 9 eV, the mean ε₂, smoothed by 0.1 eV, has peaks of 2.9 at 2.5 eV and 7.3 at 7.8 eV.", "Light of 589 nm lies above the direct gap, so the index there is the real part of a complex one, which we haven't tested and which can change fast with the wavelength. The mean index doesn't rise from 656 nm to 486, where it is 2.39 and 2.26, so it has no Abbe number.", "Sunlight (AM1.5G) offers 16.1 mA/cm² above the band gap of 1.93 eV, of which a film 500 nm thick on a mirror, with no reflection at its front, absorbs 12.3 by direct transitions. With only the radiative loss of a perfect absorber with that gap, a film's efficiency would be 18.4%.", "The order of its spins splits polarisations that the given structure makes alike, so the spread of the onsets is unsure, and the birefringence may owe something to that order.", "The remaining notes are on the crystal's structure and ground state.", "The crystal's relaxation began in space group I-42m with 7 atoms in the primitive cell, and didn't keep that symmetry."]}, "run_times": {"this_property": ["HSE06 single point with band energies (14 atoms, 18 k-points, bands at 8 k-points, spin-polarised): 4.5 min on 16 vCPUs (Intel Xeon).", "r²SCAN+U+rVV10 single point with independent-particle optics (14 atoms, 108 k-points, 217 bands, k·p interpolation between the k-points, spin-polarised): 6.8 min on 16 vCPUs (Intel Xeon).", "r²SCAN+U+rVV10 single point with independent-particle optics (14 atoms, 108 k-points, 1 k-point for the optics, 34 empty bands, spin-polarised): 5.2 min on 16 vCPUs (Intel Xeon).", "Together these used 4.4 vCPU-hours."]}}